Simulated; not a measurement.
{"formula": "Sr2AgIn3", "space_group": "Cm", "property": "orbital make-up of the electronic states", "method": {"name": "r²SCAN, with Löwdin's projections of the states", "program": "our DFT code", "known_error": "In our tests on 61 crystals, our DFT code and VASP agreed within 0.05 eV on a centre and 1 point on a share nine times in ten, but another choice of orbitals often changes a share by 10 to 60% of itself, and typically moves a centre by 0.1 eV, or by 0.3 for an early metal's d and 0.7 for a metal's p."}, "notes": ["Our DFT code projects the states on free atoms' orbitals, made orthogonal by Löwdin's method, and our own script averages over energy, so counts and shares are approximate.", "A shell's centre is the mean energy of the middle 80% of its filled states, over all its element's atoms, and its marks are the means around their 10% and 90% points. Its count includes its share of the bonds, so a formally empty shell has one too.", "Energies are from the Fermi level, and states are counted down to −12 eV, or −17 for In 5s and In 5p. A shell may have gaps between its marks, so its centre is a mean and needn't be a level. Weight in a distant band can pull a mark far out, and the centre too.", "Densities of states are of both spins, and are converged to about 5%, except beside narrow peaks and in dips. Those at the Fermi level are averaged over about 0.1 eV, so beside a steep edge they take in its tail.", "The rest of the states lies in shells that aren't named, such as most elements' outer s, or in no orbital, as between the atoms. Most metals' empty p shells aren't projected on, so their neighbours' counts and shares take in part of that weight.", "The empty d shell of Sr is projected on for the shares, and not for the counts.", "The d shell of Sr is wide enough to take in part of the neighbours' states, so its weight at the Fermi level can be too high.", "These states are calculated without spin–orbit coupling, which would split In 5p."], "structure": {"cell": {"a": 11.721, "b": 4.943, "c": 8.017, "beta": 132.19}, "sites": [["Sr", "2a", 0, 0, 0], ["Sr", "2a", 0.0885, 0, 0.5923], ["Ag", "2a", 0.3786, 0, 0.5782], ["In", "2a", 0.3838, 0, 0.1954], ["In", "2a", 0.6992, 0, 1.0032], ["In", "2a", 0.7161, 0, 0.4092]], "relaxed_in": "r²SCAN", "starting_structure": "a calculated one from the Alexandria database"}, "values": {"filled_shells": {"Ag 4d": {"electrons_per_atom": 9.8, "centre_eV": -4.85, "lower_mark_eV": -5.3, "upper_mark_eV": -4.4}, "In 5s": {"electrons_per_atom": 1.3, "centre_eV": -5.58, "lower_mark_eV": -7.6, "upper_mark_eV": -2.1}, "In 5p": {"electrons_per_atom": 2.6, "centre_eV": -2.08, "lower_mark_eV": -5.6, "upper_mark_eV": -0.4}}, "states_at_the_fermi_level_per_eV_per_atom": 0.5, "mean_states_per_eV_per_atom_in_ranges_from_the_fermi_level": {"−1.5 to 0 eV": 0.52, "−0.3 to 0 eV": 0.43, "0 to 0.3 eV": 0.49, "0 to 1.5 eV": 0.47}, "shares_at_the_fermi_level_percent": {"In 5p": 53, "Sr 4d": 35, "In 5s": 4, "Ag 4d": 2, "the rest": 7}, "states_at_the_fermi_level_per_eV_per_atom_of_its_element": {"Sr 4d": 0.52, "Ag 4d": 0.055, "In 5s": 0.036, "In 5p": 0.53}}, "ground_state": {"method": "r²SCAN", "program": "our DFT code", "energy_above_hull_meV_per_atom": 9, "magnetic_order": "none"}, "notes_on_the_results": {"notes": ["Within 1.5 eV of the Fermi level the density of states, per eV and atom and averaged over about 0.1 eV, is highest (0.69) at −1.00 eV. It stays above half of that from −2.12 to +0.47 eV, which reaches beyond those 1.5 eV. Within 1.5 eV of the Fermi level it is lowest (0.27) at +0.65 eV."]}, "run_times": {"this_property": ["Our DFT code, r²SCAN single point with density of states, 2 runs (6 atoms, 8×8×8 k-mesh, 15×15×15 k-mesh for the density of states): 71 to 90 s each on 16 vCPUs (AMD EPYC).", "Of these, the runs added for the analysis of the shells (methods run: r²SCAN) used 24 vCPU-minutes.", "Of these, the runs added for the analysis of the Fermi level (methods run: r²SCAN) used 19 vCPU-minutes.", "A calculation may also rest on runs that weren't added for it."]}}